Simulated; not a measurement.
{"series": "interstitial O in a stack of HfSiO₄ on Si(001), by its depth at interface 2, the lower (001) face of Si under HfSiO₄", "what_changes": "its depth, and with it the local bonds and strain, and the potential of any built-in field, which in a glass is an accident of this small cell", "about": "These values are gathered from the members' own records, and the series may have further members that aren't given here. A pair of members is compared in the methods that have both. The methods disagree on it if two put it in opposite orders, each by more than any stated margin, and it's otherwise too close to tell if one is within that margin. Signs are counted likewise. A percentage is null where the mean size is within the margin. Agreement between methods doesn't show that they're right.", "quantities": [{"quantity": "the formation energy of charge −2, in eV, with atoms exchanged with their elements and the Fermi level at the valence edge of Si", "methods_and_checks": ["Plane-wave PAW DFT, with waves that fade out about a cutoff of 510 eV and end at 561, the one k-point (¼, ¼, ¼) and 0.01 eV of Gaussian smearing. The meta-GGA r²SCAN and the screened hybrid HSE06 each relaxed all the atoms, at a fixed lattice. Each cell is a periodic stack of 200 to 350 atoms or so, and a charge's images are corrected for in a model of layered dielectrics. Each charge has the lowest form that a search found near that site with the charge kept at the defect. Where a level lies outside the stack's gap, one of its charges is only metastable, and may lie several eV over a form that gives its carrier to the bands. A layer's band edges are calculated apart, in the same functional on a k-mesh, and lined up by the potential at its inner atoms. They are the bulk material's, and lack a thin layer's confinement, though a monolayer's are those of the lone sheet. A crystal's have r²SCAN's shift from spin–orbit coupling, which nothing else has, and a glass's lie in the tails of its bands. Against 10 measured levels of dangling bonds at Si and SiC under SiO₂, HSE06 was 0.58 eV off on average (28% of the gap). That failed our check, as it did no better between like cases than predicting no change. On Si its +1/0 levels were on average 0.31 eV too low (28%), and its 0/−1 levels 0.13 eV too high (12%). On SiC those of a C adatom over a second-layer C, which may not be the measured centre, were 2.01 eV too high (62%). Against 46 measured levels of main-group defects in bulk crystals, placed in the middle of such stacks' channels, HSE06 gave a value for 43, and was 0.13 eV off on average (7% of the gap). That missed our marks, but beat predicting no change between like cases. Against 24 measured levels of transition metals placed likewise, HSE06 was 0.18 eV off on average (13% of the gap). That passed our check. Against 9 measured levels in insulators, which are less surely assigned, HSE06 gave a value for 7, and was 0.54 eV off on average (8% of the insulator's calculated gap), mostly too low. That missed our marks, but beat predicting no change between like cases. Against 36 measured valence offsets at insulators, HSE06 was 0.73 eV off on average (36% of their size), mostly too low. That missed our marks, but beat predicting no change between like cases. HSE06's isotropic hyperfine couplings were a median of 22% from 9 measured ones. That missed our marks, but beat predicting no change between like cases."], "members": [{"member": "7.5 Å into the amorphous HfSiO₄ from interface 2, the lower (001) face of Si under HfSiO₄ (started beside O160)", "note": "In HSE06 these atoms have left their sites in the clean stack, by up to 1.6 Å: in charge 0, O122. The energies and levels of such a charge include that rearrangement. In HSE06's charge 0 and −2 the added atom has displaced one of the stack's own, which leaves O160 or O167 as the interstitial. ", "HSE06": -1.36, "HISS": -1.17, "r²SCAN": -2.21}, {"member": "7.5 Å into the amorphous HfSiO₄ from interface 2, the lower (001) face of Si under HfSiO₄ (started beside O164)", "HSE06": -1.39, "HISS": -1.22, "r²SCAN": -2.24}, {"member": "4.0 Å into the amorphous HfSiO₄ from interface 2, the lower (001) face of Si under HfSiO₄ (started beside O122)", "note": "In HSE06's charge −1 the defect's rebonding has left Si16 short of a bond, about 5 Å away and 1.9 Å into the Si from interface 2, the lower (001) face of Si under HfSiO₄. In charge −1 an unpaired electron is centred there. A carrier on such an atom counts as staying at the defect, but the place given and the model of the images don't follow it there. ", "HSE06": -0.79, "HISS": -0.58, "r²SCAN": -1.65}, {"member": "0.3 Å into the Si from interface 2, the lower (001) face of Si under HfSiO₄ (started beside Si6)", "note": "In HSE06's charge −1 and −2 the defect's rebonding has left Si20 short of a bond, about 5 Å away and 3.2 Å into the Si from interface 2, the lower (001) face of Si under HfSiO₄. In HSE06's charge −1 and −2 the defect's rebonding has left Si22 short of a bond, about 5 Å away and 3.1 Å into the Si from interface 2, the lower (001) face of Si under HfSiO₄. A carrier on such an atom counts as staying at the defect, but the place given and the model of the images don't follow it there. A cell of twice the area moves HSE06's energy of charge +2 by +0.23 eV and +1 by +0.24 eV, so the values aren't converged to better than that.", "HSE06": 0.87, "HISS": 1.36, "r²SCAN": 0.11}], "agreement": {"margin": 0.05, "all methods": {"on_each_member's_sign": {"agree": 4, "disagree": 0}, "on_each_pair's_order": {"agree": 5, "disagree": 0, "too_close_to_tell": 1}}, "HISS against HSE06": {"on_each_member's_sign": {"agree": 4, "disagree": 0}, "on_each_pair's_order": {"agree": 5, "disagree": 0, "too_close_to_tell": 1}, "mean_difference": 0.265, "mean_absolute_difference_as_percent_of_the_mean_size": 24.0, "mean_absolute_difference_in_changes_between_members_as_percent_of_their_mean_size": 13.3}, "r²SCAN against HSE06": {"on_each_member's_sign": {"agree": 4, "disagree": 0}, "on_each_pair's_order": {"agree": 5, "disagree": 0, "too_close_to_tell": 1}, "mean_difference": -0.83, "mean_absolute_difference_as_percent_of_the_mean_size": 75.3, "mean_absolute_difference_in_changes_between_members_as_percent_of_their_mean_size": 4.1}}}, {"quantity": "the level 0/−2, in eV over the valence edge of Si", "methods_and_checks": ["Plane-wave PAW DFT, with waves that fade out about a cutoff of 510 eV and end at 561, the one k-point (¼, ¼, ¼) and 0.01 eV of Gaussian smearing. The meta-GGA r²SCAN and the screened hybrid HSE06 each relaxed all the atoms, at a fixed lattice. Each cell is a periodic stack of 200 to 350 atoms or so, and a charge's images are corrected for in a model of layered dielectrics. Each charge has the lowest form that a search found near that site with the charge kept at the defect. Where a level lies outside the stack's gap, one of its charges is only metastable, and may lie several eV over a form that gives its carrier to the bands. A layer's band edges are calculated apart, in the same functional on a k-mesh, and lined up by the potential at its inner atoms. They are the bulk material's, and lack a thin layer's confinement, though a monolayer's are those of the lone sheet. A crystal's have r²SCAN's shift from spin–orbit coupling, which nothing else has, and a glass's lie in the tails of its bands. Against 10 measured levels of dangling bonds at Si and SiC under SiO₂, HSE06 was 0.58 eV off on average (28% of the gap). That failed our check, as it did no better between like cases than predicting no change. On Si its +1/0 levels were on average 0.31 eV too low (28%), and its 0/−1 levels 0.13 eV too high (12%). On SiC those of a C adatom over a second-layer C, which may not be the measured centre, were 2.01 eV too high (62%). Against 46 measured levels of main-group defects in bulk crystals, placed in the middle of such stacks' channels, HSE06 gave a value for 43, and was 0.13 eV off on average (7% of the gap). That missed our marks, but beat predicting no change between like cases. Against 24 measured levels of transition metals placed likewise, HSE06 was 0.18 eV off on average (13% of the gap). That passed our check. Against 9 measured levels in insulators, which are less surely assigned, HSE06 gave a value for 7, and was 0.54 eV off on average (8% of the insulator's calculated gap), mostly too low. That missed our marks, but beat predicting no change between like cases. Against 36 measured valence offsets at insulators, HSE06 was 0.73 eV off on average (36% of their size), mostly too low. That missed our marks, but beat predicting no change between like cases. HSE06's isotropic hyperfine couplings were a median of 22% from 9 measured ones. That missed our marks, but beat predicting no change between like cases."], "members": [{"member": "in charge 0, 7.1 Å into the amorphous HfSiO₄ from interface 2, the lower (001) face of Si under HfSiO₄; in charge −2, 7.5 Å into the amorphous HfSiO₄ from interface 2, the lower (001) face of Si under HfSiO₄ (started beside O164)", "HSE06": -1.46, "HISS": -1.38, "TASK": -2.16, "r²SCAN": -1.8}, {"member": "in charge 0, 0.8 Å into the amorphous HfSiO₄ from interface 2, the lower (001) face of Si under HfSiO₄; in charge −2, 7.5 Å into the amorphous HfSiO₄ from interface 2, the lower (001) face of Si under HfSiO₄ (started beside O160)", "note": "In HSE06 these atoms have left their sites in the clean stack, by up to 1.6 Å: in charge 0, O122. The energies and levels of such a charge include that rearrangement. In HSE06's charge 0 and −2 the added atom has displaced one of the stack's own, which leaves O160 or O167 as the interstitial. ", "HSE06": 0.61, "HISS": 0.83, "r²SCAN": 0.2}, {"member": "in charge 0, 0.8 Å into the Si from interface 2, the lower (001) face of Si under HfSiO₄; in charge −2, 4.0 Å into the amorphous HfSiO₄ from interface 2, the lower (001) face of Si under HfSiO₄ (started beside O122)", "note": "In HSE06's charge −1 the defect's rebonding has left Si16 short of a bond, about 5 Å away and 1.9 Å into the Si from interface 2, the lower (001) face of Si under HfSiO₄. In charge −1 an unpaired electron is centred there. A carrier on such an atom counts as staying at the defect, but the place given and the model of the images don't follow it there. ", "HSE06": 1.35, "HISS": 1.62, "TASK": 1.06, "r²SCAN": 1.01}, {"member": "in charge 0, 0.5 Å into the Si from interface 2, the lower (001) face of Si under HfSiO₄; in charge −2, 0.3 Å into the Si from interface 2, the lower (001) face of Si under HfSiO₄ (started beside Si6)", "note": "In HSE06's charge −1 and −2 the defect's rebonding has left Si20 short of a bond, about 5 Å away and 3.2 Å into the Si from interface 2, the lower (001) face of Si under HfSiO₄. In HSE06's charge −1 and −2 the defect's rebonding has left Si22 short of a bond, about 5 Å away and 3.1 Å into the Si from interface 2, the lower (001) face of Si under HfSiO₄. A carrier on such an atom counts as staying at the defect, but the place given and the model of the images don't follow it there. A cell of twice the area moves HSE06's energy of charge +2 by +0.23 eV and +1 by +0.24 eV, so the values aren't converged to better than that.", "HSE06": 2.37, "HISS": 2.79, "TASK": 2.32, "r²SCAN": 2.06}]}, {"quantity": "the formation energy of charge 0, in eV, with atoms exchanged with their elements", "methods_and_checks": ["Plane-wave PAW DFT, with waves that fade out about a cutoff of 510 eV and end at 561, the one k-point (¼, ¼, ¼) and 0.01 eV of Gaussian smearing. The meta-GGA r²SCAN and the screened hybrid HSE06 each relaxed all the atoms, at a fixed lattice. Each cell is a periodic stack of 200 to 350 atoms or so, and a charge's images are corrected for in a model of layered dielectrics. Each charge has the lowest form that a search found near that site with the charge kept at the defect. Where a level lies outside the stack's gap, one of its charges is only metastable, and may lie several eV over a form that gives its carrier to the bands. A layer's band edges are calculated apart, in the same functional on a k-mesh, and lined up by the potential at its inner atoms. They are the bulk material's, and lack a thin layer's confinement, though a monolayer's are those of the lone sheet. A crystal's have r²SCAN's shift from spin–orbit coupling, which nothing else has, and a glass's lie in the tails of its bands. Against 10 measured levels of dangling bonds at Si and SiC under SiO₂, HSE06 was 0.58 eV off on average (28% of the gap). That failed our check, as it did no better between like cases than predicting no change. On Si its +1/0 levels were on average 0.31 eV too low (28%), and its 0/−1 levels 0.13 eV too high (12%). On SiC those of a C adatom over a second-layer C, which may not be the measured centre, were 2.01 eV too high (62%). Against 46 measured levels of main-group defects in bulk crystals, placed in the middle of such stacks' channels, HSE06 gave a value for 43, and was 0.13 eV off on average (7% of the gap). That missed our marks, but beat predicting no change between like cases. Against 24 measured levels of transition metals placed likewise, HSE06 was 0.18 eV off on average (13% of the gap). That passed our check. Against 9 measured levels in insulators, which are less surely assigned, HSE06 gave a value for 7, and was 0.54 eV off on average (8% of the insulator's calculated gap), mostly too low. That missed our marks, but beat predicting no change between like cases. Against 36 measured valence offsets at insulators, HSE06 was 0.73 eV off on average (36% of their size), mostly too low. That missed our marks, but beat predicting no change between like cases. HSE06's isotropic hyperfine couplings were a median of 22% from 9 measured ones. That missed our marks, but beat predicting no change between like cases."], "members": [{"member": "7.1 Å into the amorphous HfSiO₄ from interface 2, the lower (001) face of Si under HfSiO₄ (started beside O164)", "HSE06": 1.52, "HISS": 1.53, "r²SCAN": 1.36}, {"member": "0.8 Å into the amorphous HfSiO₄ from interface 2, the lower (001) face of Si under HfSiO₄ (started beside O160)", "note": "In HSE06 these atoms have left their sites in the clean stack, by up to 1.6 Å: in charge 0, O122. The energies and levels of such a charge include that rearrangement. In HSE06's charge 0 and −2 the added atom has displaced one of the stack's own, which leaves O160 or O167 as the interstitial. ", "HSE06": -2.57, "HISS": -2.82, "r²SCAN": -2.61}, {"member": "0.5 Å into the Si from interface 2, the lower (001) face of Si under HfSiO₄ (started beside Si6)", "note": "In HSE06's charge −1 and −2 the defect's rebonding has left Si20 short of a bond, about 5 Å away and 3.2 Å into the Si from interface 2, the lower (001) face of Si under HfSiO₄. In HSE06's charge −1 and −2 the defect's rebonding has left Si22 short of a bond, about 5 Å away and 3.1 Å into the Si from interface 2, the lower (001) face of Si under HfSiO₄. A carrier on such an atom counts as staying at the defect, but the place given and the model of the images don't follow it there. A cell of twice the area moves HSE06's energy of charge +2 by +0.23 eV and +1 by +0.24 eV, so the values aren't converged to better than that.", "HSE06": -3.86, "HISS": -4.22, "r²SCAN": -4.0}, {"member": "0.5 Å into the Si from interface 2, the lower (001) face of Si under HfSiO₄ (started beside Si24)", "HSE06": -4.24, "HISS": -4.61, "r²SCAN": -4.39}, {"member": "0.7 Å into the Si from interface 2, the lower (001) face of Si under HfSiO₄ (started beside O125)", "HSE06": -3.63, "HISS": -4.0, "r²SCAN": -3.75}, {"member": "0.8 Å into the Si from interface 2, the lower (001) face of Si under HfSiO₄ (started beside O122)", "note": "In HSE06's charge −1 the defect's rebonding has left Si16 short of a bond, about 5 Å away and 1.9 Å into the Si from interface 2, the lower (001) face of Si under HfSiO₄. In charge −1 an unpaired electron is centred there. A carrier on such an atom counts as staying at the defect, but the place given and the model of the images don't follow it there. ", "HSE06": -3.5, "HISS": -3.83, "r²SCAN": -3.66}, {"member": "7.8 Å into the Si from interface 2, the lower (001) face of Si under HfSiO₄ (started beside Si54)", "note": "A cell of twice the area moves HSE06's energy of charge 0 by +0.16 eV, so the values aren't converged to better than that.", "HSE06": -2.76, "HISS": -3.01, "r²SCAN": -2.94}], "agreement": {"margin": 0.05, "all methods": {"on_each_member's_sign": {"agree": 7, "disagree": 0}, "on_each_pair's_order": {"agree": 21, "disagree": 0}}, "HISS against HSE06": {"on_each_member's_sign": {"agree": 7, "disagree": 0}, "on_each_pair's_order": {"agree": 21, "disagree": 0}, "mean_difference": -0.274, "mean_absolute_difference_as_percent_of_the_mean_size": 8.8, "mean_absolute_difference_in_changes_between_members_as_percent_of_their_mean_size": 7.2}, "r²SCAN against HSE06": {"on_each_member's_sign": {"agree": 7, "disagree": 0}, "on_each_pair's_order": {"agree": 21, "disagree": 0}, "mean_difference": -0.136, "mean_absolute_difference_as_percent_of_the_mean_size": 4.3, "mean_absolute_difference_in_changes_between_members_as_percent_of_their_mean_size": 2.5}}}, {"quantity": "the level −1/−2, in eV over the valence edge of Si", "methods_and_checks": ["Plane-wave PAW DFT, with waves that fade out about a cutoff of 510 eV and end at 561, the one k-point (¼, ¼, ¼) and 0.01 eV of Gaussian smearing. The meta-GGA r²SCAN and the screened hybrid HSE06 each relaxed all the atoms, at a fixed lattice. Each cell is a periodic stack of 200 to 350 atoms or so, and a charge's images are corrected for in a model of layered dielectrics. Each charge has the lowest form that a search found near that site with the charge kept at the defect. Where a level lies outside the stack's gap, one of its charges is only metastable, and may lie several eV over a form that gives its carrier to the bands. A layer's band edges are calculated apart, in the same functional on a k-mesh, and lined up by the potential at its inner atoms. They are the bulk material's, and lack a thin layer's confinement, though a monolayer's are those of the lone sheet. A crystal's have r²SCAN's shift from spin–orbit coupling, which nothing else has, and a glass's lie in the tails of its bands. Against 10 measured levels of dangling bonds at Si and SiC under SiO₂, HSE06 was 0.58 eV off on average (28% of the gap). That failed our check, as it did no better between like cases than predicting no change. On Si its +1/0 levels were on average 0.31 eV too low (28%), and its 0/−1 levels 0.13 eV too high (12%). On SiC those of a C adatom over a second-layer C, which may not be the measured centre, were 2.01 eV too high (62%). Against 46 measured levels of main-group defects in bulk crystals, placed in the middle of such stacks' channels, HSE06 gave a value for 43, and was 0.13 eV off on average (7% of the gap). That missed our marks, but beat predicting no change between like cases. Against 24 measured levels of transition metals placed likewise, HSE06 was 0.18 eV off on average (13% of the gap). That passed our check. Against 9 measured levels in insulators, which are less surely assigned, HSE06 gave a value for 7, and was 0.54 eV off on average (8% of the insulator's calculated gap), mostly too low. That missed our marks, but beat predicting no change between like cases. Against 36 measured valence offsets at insulators, HSE06 was 0.73 eV off on average (36% of their size), mostly too low. That missed our marks, but beat predicting no change between like cases. HSE06's isotropic hyperfine couplings were a median of 22% from 9 measured ones. That missed our marks, but beat predicting no change between like cases."], "members": [{"member": "in charge −1, 1.8 Å into the amorphous HfSiO₄ from interface 2, the lower (001) face of Si under HfSiO₄; in charge −2, 4.0 Å into the amorphous HfSiO₄ from interface 2, the lower (001) face of Si under HfSiO₄ (started beside O122)", "note": "In HSE06 these two charges are never the lowest together. In HSE06's charge −1 the defect's rebonding has left Si16 short of a bond, about 5 Å away and 1.9 Å into the Si from interface 2, the lower (001) face of Si under HfSiO₄. In charge −1 an unpaired electron is centred there. A carrier on such an atom counts as staying at the defect, but the place given and the model of the images don't follow it there. ", "HSE06": 0.14, "HISS": 0.36, "TASK": -0.13, "r²SCAN": -0.07}, {"member": "in charge −1, 0.4 Å into the Si from interface 2, the lower (001) face of Si under HfSiO₄; in charge −2, 0.3 Å into the Si from interface 2, the lower (001) face of Si under HfSiO₄ (started beside Si6)", "note": "In HSE06 these two charges are never the lowest together. In HSE06's charge −1 and −2 the defect's rebonding has left Si20 short of a bond, about 5 Å away and 3.2 Å into the Si from interface 2, the lower (001) face of Si under HfSiO₄. In HSE06's charge −1 and −2 the defect's rebonding has left Si22 short of a bond, about 5 Å away and 3.1 Å into the Si from interface 2, the lower (001) face of Si under HfSiO₄. A carrier on such an atom counts as staying at the defect, but the place given and the model of the images don't follow it there. A cell of twice the area moves HSE06's energy of charge +2 by +0.23 eV and +1 by +0.24 eV, so the values aren't converged to better than that.", "TASK": 0.8}]}, {"quantity": "the formation energy of charge −1, in eV, with atoms exchanged with their elements and the Fermi level at the valence edge of Si", "methods_and_checks": ["Plane-wave PAW DFT, with waves that fade out about a cutoff of 510 eV and end at 561, the one k-point (¼, ¼, ¼) and 0.01 eV of Gaussian smearing. The meta-GGA r²SCAN and the screened hybrid HSE06 each relaxed all the atoms, at a fixed lattice. Each cell is a periodic stack of 200 to 350 atoms or so, and a charge's images are corrected for in a model of layered dielectrics. Each charge has the lowest form that a search found near that site with the charge kept at the defect. Where a level lies outside the stack's gap, one of its charges is only metastable, and may lie several eV over a form that gives its carrier to the bands. A layer's band edges are calculated apart, in the same functional on a k-mesh, and lined up by the potential at its inner atoms. They are the bulk material's, and lack a thin layer's confinement, though a monolayer's are those of the lone sheet. A crystal's have r²SCAN's shift from spin–orbit coupling, which nothing else has, and a glass's lie in the tails of its bands. Against 10 measured levels of dangling bonds at Si and SiC under SiO₂, HSE06 was 0.58 eV off on average (28% of the gap). That failed our check, as it did no better between like cases than predicting no change. On Si its +1/0 levels were on average 0.31 eV too low (28%), and its 0/−1 levels 0.13 eV too high (12%). On SiC those of a C adatom over a second-layer C, which may not be the measured centre, were 2.01 eV too high (62%). Against 46 measured levels of main-group defects in bulk crystals, placed in the middle of such stacks' channels, HSE06 gave a value for 43, and was 0.13 eV off on average (7% of the gap). That missed our marks, but beat predicting no change between like cases. Against 24 measured levels of transition metals placed likewise, HSE06 was 0.18 eV off on average (13% of the gap). That passed our check. Against 9 measured levels in insulators, which are less surely assigned, HSE06 gave a value for 7, and was 0.54 eV off on average (8% of the insulator's calculated gap), mostly too low. That missed our marks, but beat predicting no change between like cases. Against 36 measured valence offsets at insulators, HSE06 was 0.73 eV off on average (36% of their size), mostly too low. That missed our marks, but beat predicting no change between like cases. HSE06's isotropic hyperfine couplings were a median of 22% from 9 measured ones. That missed our marks, but beat predicting no change between like cases."], "members": [{"member": "1.8 Å into the amorphous HfSiO₄ from interface 2, the lower (001) face of Si under HfSiO₄ (started beside O122)", "note": "In HSE06's charge −1 the defect's rebonding has left Si16 short of a bond, about 5 Å away and 1.9 Å into the Si from interface 2, the lower (001) face of Si under HfSiO₄. In charge −1 an unpaired electron is centred there. A carrier on such an atom counts as staying at the defect, but the place given and the model of the images don't follow it there. ", "HSE06": -0.93, "HISS": -0.94, "r²SCAN": -1.58}, {"member": "0.4 Å into the Si from interface 2, the lower (001) face of Si under HfSiO₄ (started beside Si6)", "note": "In HSE06's charge −1 and −2 the defect's rebonding has left Si20 short of a bond, about 5 Å away and 3.2 Å into the Si from interface 2, the lower (001) face of Si under HfSiO₄. In HSE06's charge −1 and −2 the defect's rebonding has left Si22 short of a bond, about 5 Å away and 3.1 Å into the Si from interface 2, the lower (001) face of Si under HfSiO₄. A carrier on such an atom counts as staying at the defect, but the place given and the model of the images don't follow it there. A cell of twice the area moves HSE06's energy of charge +2 by +0.23 eV and +1 by +0.24 eV, so the values aren't converged to better than that.", "HSE06": -0.09}]}, {"quantity": "the level 0/−1, in eV over the valence edge of Si", "methods_and_checks": ["Plane-wave PAW DFT, with waves that fade out about a cutoff of 510 eV and end at 561, the one k-point (¼, ¼, ¼) and 0.01 eV of Gaussian smearing. The meta-GGA r²SCAN and the screened hybrid HSE06 each relaxed all the atoms, at a fixed lattice. Each cell is a periodic stack of 200 to 350 atoms or so, and a charge's images are corrected for in a model of layered dielectrics. Each charge has the lowest form that a search found near that site with the charge kept at the defect. Where a level lies outside the stack's gap, one of its charges is only metastable, and may lie several eV over a form that gives its carrier to the bands. A layer's band edges are calculated apart, in the same functional on a k-mesh, and lined up by the potential at its inner atoms. They are the bulk material's, and lack a thin layer's confinement, though a monolayer's are those of the lone sheet. A crystal's have r²SCAN's shift from spin–orbit coupling, which nothing else has, and a glass's lie in the tails of its bands. Against 10 measured levels of dangling bonds at Si and SiC under SiO₂, HSE06 was 0.58 eV off on average (28% of the gap). That failed our check, as it did no better between like cases than predicting no change. On Si its +1/0 levels were on average 0.31 eV too low (28%), and its 0/−1 levels 0.13 eV too high (12%). On SiC those of a C adatom over a second-layer C, which may not be the measured centre, were 2.01 eV too high (62%). Against 46 measured levels of main-group defects in bulk crystals, placed in the middle of such stacks' channels, HSE06 gave a value for 43, and was 0.13 eV off on average (7% of the gap). That missed our marks, but beat predicting no change between like cases. Against 24 measured levels of transition metals placed likewise, HSE06 was 0.18 eV off on average (13% of the gap). That passed our check. Against 9 measured levels in insulators, which are less surely assigned, HSE06 gave a value for 7, and was 0.54 eV off on average (8% of the insulator's calculated gap), mostly too low. That missed our marks, but beat predicting no change between like cases. Against 36 measured valence offsets at insulators, HSE06 was 0.73 eV off on average (36% of their size), mostly too low. That missed our marks, but beat predicting no change between like cases. HSE06's isotropic hyperfine couplings were a median of 22% from 9 measured ones. That missed our marks, but beat predicting no change between like cases."], "members": [{"member": "in charge 0, 0.8 Å into the Si from interface 2, the lower (001) face of Si under HfSiO₄; in charge −1, 1.8 Å into the amorphous HfSiO₄ from interface 2, the lower (001) face of Si under HfSiO₄ (started beside O122)", "note": "In HSE06 these two charges are never the lowest together. In HSE06's charge −1 the defect's rebonding has left Si16 short of a bond, about 5 Å away and 1.9 Å into the Si from interface 2, the lower (001) face of Si under HfSiO₄. In charge −1 an unpaired electron is centred there. A carrier on such an atom counts as staying at the defect, but the place given and the model of the images don't follow it there. ", "HSE06": 2.57, "HISS": 2.89, "TASK": 2.25, "r²SCAN": 2.08}, {"member": "in charge 0, 0.5 Å into the Si from interface 2, the lower (001) face of Si under HfSiO₄; in charge −1, 0.4 Å into the Si from interface 2, the lower (001) face of Si under HfSiO₄ (started beside Si6)", "note": "In HSE06 these two charges are never the lowest together. In HSE06's charge −1 and −2 the defect's rebonding has left Si20 short of a bond, about 5 Å away and 3.2 Å into the Si from interface 2, the lower (001) face of Si under HfSiO₄. In HSE06's charge −1 and −2 the defect's rebonding has left Si22 short of a bond, about 5 Å away and 3.1 Å into the Si from interface 2, the lower (001) face of Si under HfSiO₄. A carrier on such an atom counts as staying at the defect, but the place given and the model of the images don't follow it there. A cell of twice the area moves HSE06's energy of charge +2 by +0.23 eV and +1 by +0.24 eV, so the values aren't converged to better than that."}]}]}